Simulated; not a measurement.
{"property": "formation energy and charge levels of a defect in a 2D semiconductor or insulator", "host": "monolayer SnSe (puckered)", "formula": "SnSe", "defect": "a vacancy on a site of Se beside a vacancy on a site of Se across the layer", "symbol": "v_Se–v_Se(across)", "series": ["Atoms on a site of Se, beside a vacancy on a site of Se across the layer, in monolayer SnSe, with what is put in changing", "Monolayers with a vacancy on the site of an anion beside a vacancy on the site of an anion across the layer, with the host changing"], "method": "Plane-wave PAW DFT in our DFT code, on a free-standing monolayer that repeats only in its plane, with no symmetry and no vibrations. r²SCAN+rVV10 made 82 rough relaxations in a cell of 48 sites at one k-point, from different sites, remade bonds, random moves and net spins, and from the lowest neutral shapes among 120 relaxations in the learned potential PET-MAD and in another. r²SCAN+rVV10 relaxed the lowest few at each charge in the main cell of 100 sites at Γ, and HSE06, which has no dispersion here, relaxed the lowest few of those, and each charge's shape at the next. r²SCAN+rVV10 also tried HSE06's lowest. rev-vdW-DF2 relaxed only r²SCAN+rVV10's lowest, or failing that HSE06's. Each of these three functionals has its own lattice, which is held. Forces were brought under 0.025 eV/Å. The charges from −2 to +2 were tried. The screened hybrid is a single point on HSE06's structure. It is r²SCAN with a share of exact exchange that follows the sheet's calculated screening, from 7% at short range to 100% at long range. Spin–orbit coupling is only in the values that name it, which are single points with any moment along the normal. Each listed charge's lowest state in the main cell was tested by our DFT code's search for lower electronic states. A charged cell is corrected to a lone defect by our own form of the dielectric-slab correction (after Komsa and others, Phys. Rev. X 4, 031044), with r²SCAN+rVV10's static polarisabilities and the far atoms' potentials.", "lab_check_and_known_error": "This kind missed its lab check for levels, sites and ionisation energies, and passed it for the type of doping. The levels were measured by tunnelling in Mo and W dichalcogenides on substrates, while these sheets are free, and are themselves uncertain by 0.1 to 0.35 eV. With spin–orbit shifts added, HSE06's one-electron levels missed 21 measured depths by 0.30 eV on average (14% of the gap, against a mark of 10%), mostly by being shallower, and ordered 87% of clearly different pairs rightly. Its charge transition levels missed 12 by 0.29 eV (15%), the screened hybrid's by 0.27 (14%), and both ordered only 55% rightly. HSE06 had the measured type of doping in 24 of 26 cases, and the site, shape or spin in 10 of 14, some of them measured on thicker crystals, and two hosts' ionisation energies missed by 3% on average. Before doubtful measurements were set aside those were 25 of 29, 10 of 15 and, for three hosts, 6%. No formation energy was checked against a measurement. In r²SCAN+rVV10, and mostly in Mo and W dichalcogenides, a cell about twice as large moved formation energies and levels by 0.02 eV on average (under 1% of the mean energy or gap), though a shallow carrier's can move by 0.2. In that functional VASP repeated 49 formation energies to 0.02 eV on average (0.7% of their mean size), and 99 levels to under 0.01 eV (0.3% of the gap). In 59 cases from across this kind, a search with three times the starts found an HSE06 state that was over 0.1 eV lower (4% of a typical gap) at 10 of 195 charges, by up to 0.85 eV, though at none in a Mo or W dichalcogenide.", "definitions": "A defect counts as named while its guests stay near their sites and no other atom leaves its own by most of a bond. Other defects of the same atoms, such as swaps, weren't searched in full. Charge transition levels are thermodynamic, between the lowest shapes and spins found at each charge, and include the weakly screened energy of charging a sheet in vacuum. Of the band gaps, only the screened hybrid's and G₀W₀'s have that energy too, so a level just beyond another method's edge (a negative depth) can be inside a free sheet's gap. The screened hybrid's depths can be a few tenths of an eV too large, as its gap is mostly wider than G₀W₀'s and lacks spin–orbit coupling. A substrate or a dielectric would narrow the gap, and make donors and acceptors shallower. A carrier spreads over the cell if its mean weight on the outer half of the atoms is over 60% of that on all. A charge that is only such a carrier isn't counted, and a method that doesn't hold a charge has no value for its levels. A defect that is positive at mid-gap acts as a donor, and one that is negative as an acceptor, while a neutral one may still be a deep trap. There two charges are given where a level lies within 0.1 eV, and a neutral defect's spread carrier counts as given up. The screening length is 2π times the in-plane polarisability. One-electron levels are Kohn–Sham eigenvalues above that method's valence band, aligned by the far atoms with no charge correction. They're among the ten bands on either side of the last filled one, less those that spread over the cell. Without spin or spin–orbit coupling each holds two electrons. HSE06's solid reservoirs have r²SCAN+rVV10's cells, which are scaled to its own minimum unless they hold layers, chains or molecules. In a limit that is rich in one of the host's elements, the monolayer sets the other's, and no further compound is considered. A method in which the monolayer is unstable against its elements has no such limits. Heights count from the bent sheet, and nearest atoms are in Å from the defect's middle, with z along the normal. Moments are Hirshfeld's. A small v is a vacancy.", "notes": ["v_Se–v_Se(across)(+2) fits the model of its charge poorly, so its correction is less sure.", "v_Se–v_Se(across)(-2) fits the model of its charge poorly, so its correction is less sure."], "host_values": {"lattice_constants_Å": {"HSE06": [4.196, 4.51], "r²SCAN+rVV10": [4.168, 4.492], "rev-vdW-DF2": [4.267, 4.393]}, "bonds_in_HSE06_Å": {"Sn–Se": [2.69, 2.82]}, "band_gap_eV": {"HSE06": 1.6, "screened hybrid": 2.19, "r²SCAN+rVV10": 1.39, "rev-vdW-DF2": 1.01, "r²SCAN+rVV10 with spin–orbit coupling": 1.3, "G₀W₀ from r²SCAN, on HSE06's structure": 2.22}, "valence_band_from_the_vacuum_eV": {"HSE06": -4.77, "screened hybrid": -5.08, "r²SCAN+rVV10": -4.65, "rev-vdW-DF2": -4.53, "r²SCAN+rVV10 with spin–orbit coupling": -4.64}, "static_screening_length_in_r²SCAN+rVV10_Å": 116.7, "carriers_trapped_by_the_perfect_sheet": {"about": "In the same cells and methods, the sheet with no defect was searched for a pair of holes or of electrons that traps itself, from joined atoms and broken bonds, and in HSE06 for a single carrier, from a few distortions. A positive depth means that they are lower trapped than in the band, and a negative one that the state is metastable. No barrier to trapping was calculated, and none of this was checked against a measurement.", "states": [{"carriers": "two electrons", "structure_in_HSE06": "Of the host's atoms, these have drawn together: Se–Sn from 3.37 to 2.87 Å, Se–Sn from 3.37 to 2.95 Å and Sn–Sn from 4.20 to 3.13 Å. Of the host's atoms, these have drawn apart: Se–Sn from 2.82 to 3.43 Å (×2). The sheet bends by 0.4 Å across the cell.", "transition": "(0/-2)", "below_the_conduction_band_eV": {"HSE06": -0.22, "screened hybrid": 0.1, "r²SCAN+rVV10": -0.31}}]}, "formation_energy_eV_per_formula_unit": {"HSE06": -0.79, "r²SCAN+rVV10": -0.65, "rev-vdW-DF2": -0.69}}, "formation_energy_when_neutral_eV": {"caution": "Some of these results are doubtful; see the notes after them.", "from solid Se (P3_121)": {"HSE06": 3.81, "r²SCAN+rVV10": 3.8, "rev-vdW-DF2": 3.59}, "Sn-rich": {"HSE06": 2.23, "r²SCAN+rVV10": 2.5, "rev-vdW-DF2": 2.22}, "Se-rich": {"HSE06": 3.81, "r²SCAN+rVV10": 3.8, "rev-vdW-DF2": 3.59}, "notes_on_the_results": {"caution": ["The defect bends or strains the whole cell, so its energies depend on the cell's size, and a substrate would change them."]}}, "energy_to_part_it_into_its_two_neutral_defects_eV": {"HSE06": 0.53, "r²SCAN+rVV10": 0.53, "rev-vdW-DF2": 0.15}, "charge_with_the_Fermi_level_at_mid_gap": {"HSE06": "0", "screened hybrid": "0", "r²SCAN+rVV10": "0", "rev-vdW-DF2": "0"}, "charges_stable_within_the_gap": {"HSE06": [2, 0, -1, -2], "screened hybrid": [2, 0, -1, -2]}, "charge_transition_levels": [{"transition": "(+2/+1)", "from_the_vacuum_eV": {"HSE06": -4.33, "screened hybrid": -4.36, "r²SCAN+rVV10": -4.37, "rev-vdW-DF2": -4.26, "r²SCAN+rVV10 with spin–orbit coupling": -4.39}, "above_the_valence_band_eV": {"HSE06": 0.45, "screened hybrid": 0.73, "r²SCAN+rVV10": 0.28, "rev-vdW-DF2": 0.27, "r²SCAN+rVV10 with spin–orbit coupling": 0.26}, "below_the_conduction_band_eV": {"HSE06": 1.15, "screened hybrid": 1.46, "r²SCAN+rVV10": 1.11, "rev-vdW-DF2": 0.74, "r²SCAN+rVV10 with spin–orbit coupling": 1.04}, "notes_on_the_results": {"caution": ["In HSE06 the charge +1 is never the lowest (negative U)."]}}, {"transition": "(+1/0)", "from_the_vacuum_eV": {"HSE06": -4.38, "screened hybrid": -4.51, "r²SCAN+rVV10": -4.42, "rev-vdW-DF2": -4.45, "r²SCAN+rVV10 with spin–orbit coupling": -4.44}, "above_the_valence_band_eV": {"HSE06": 0.39, "screened hybrid": 0.57, "r²SCAN+rVV10": 0.23, "rev-vdW-DF2": 0.09, "r²SCAN+rVV10 with spin–orbit coupling": 0.2}, "below_the_conduction_band_eV": {"HSE06": 1.21, "screened hybrid": 1.62, "r²SCAN+rVV10": 1.15, "rev-vdW-DF2": 0.92, "r²SCAN+rVV10 with spin–orbit coupling": 1.1}, "notes_on_the_results": {"caution": ["In HSE06 the charge +1 is never the lowest (negative U)."]}}, {"transition": "(0/-1)", "from_the_vacuum_eV": {"HSE06": -3.64, "screened hybrid": -3.69, "r²SCAN+rVV10": -3.72, "rev-vdW-DF2": -3.7, "r²SCAN+rVV10 with spin–orbit coupling": -3.73}, "above_the_valence_band_eV": {"HSE06": 1.13, "screened hybrid": 1.39, "r²SCAN+rVV10": 0.93, "rev-vdW-DF2": 0.83, "r²SCAN+rVV10 with spin–orbit coupling": 0.92}, "below_the_conduction_band_eV": {"HSE06": 0.47, "screened hybrid": 0.8, "r²SCAN+rVV10": 0.46, "rev-vdW-DF2": 0.18, "r²SCAN+rVV10 with spin–orbit coupling": 0.39}}, {"transition": "(-1/-2)", "caution": "Some of these results are doubtful; see the notes after them.", "from_the_vacuum_eV": {"HSE06": -3.42, "screened hybrid": -3.43, "r²SCAN+rVV10": -3.4, "rev-vdW-DF2": -3.59, "r²SCAN+rVV10 with spin–orbit coupling": -3.42}, "above_the_valence_band_eV": {"HSE06": 1.35, "screened hybrid": 1.65, "r²SCAN+rVV10": 1.25, "rev-vdW-DF2": 0.94, "r²SCAN+rVV10 with spin–orbit coupling": 1.23}, "below_the_conduction_band_eV": {"HSE06": 0.25, "screened hybrid": 0.54, "r²SCAN+rVV10": 0.14, "rev-vdW-DF2": 0.07, "r²SCAN+rVV10 with spin–orbit coupling": 0.07}, "notes_on_the_results": {"caution": ["At the charge -2 the same atoms were 0.2 eV lower as another defect, in HSE06, which isn't counted."]}}, {"transition": "(+2/0)", "from_the_vacuum_eV": {"HSE06": -4.36, "screened hybrid": -4.43, "r²SCAN+rVV10": -4.4, "rev-vdW-DF2": -4.35, "r²SCAN+rVV10 with spin–orbit coupling": -4.41}, "above_the_valence_band_eV": {"HSE06": 0.42, "screened hybrid": 0.65, "r²SCAN+rVV10": 0.26, "rev-vdW-DF2": 0.18, "r²SCAN+rVV10 with spin–orbit coupling": 0.23}, "below_the_conduction_band_eV": {"HSE06": 1.18, "screened hybrid": 1.54, "r²SCAN+rVV10": 1.13, "rev-vdW-DF2": 0.83, "r²SCAN+rVV10 with spin–orbit coupling": 1.07}}], "agreement_of_the_methods": "HSE06, r²SCAN+rVV10 and rev-vdW-DF2 agree on the sign of the formation energy from the elements, and span 0.22 eV, or 6% of the largest. HSE06, screened hybrid, r²SCAN+rVV10 and rev-vdW-DF2 agree on its charge at mid-gap. From the vacuum, the 4 functionals' (+2/+1) levels span 0.11 eV, or 7% of HSE06's gap. From the vacuum, the 4 functionals' (+1/0) levels span 0.13 eV, or 8% of HSE06's gap. From the vacuum, the 4 functionals' (0/-1) levels span 0.08 eV, or 5% of HSE06's gap. From the vacuum, the 4 functionals' (-1/-2) levels span 0.19 eV, or 12% of HSE06's gap. From the vacuum, the 4 functionals' (+2/0) levels span 0.08 eV, or 5% of HSE06's gap.", "states": [{"charge": 2, "method": "HSE06", "net_spin_μB": 0, "structure": "One Sn lies 1.24 Å inwards and 0.61 Å sideways from a site of Se, with 2 Se at 2.74 and 2.79 Å and 2 Sn at 3.08 and 3.30 Å. From it, that site's other neighbours are 1 Sn at 4.22 Å. One Sn lies 0.63 Å inwards and 0.33 Å sideways from a site of Se, with 2 Se at 2.75 Å and 2 Sn at 3.08 and 3.12 Å. From it, that site's other neighbours are 1 Sn at 3.57 Å. A site of Sn is empty, and around it Se–Se is 3.90 Å, against 4.20 Å in the perfect sheet. A site of Sn is empty. Of the host's atoms, these have drawn together: Se–Sn from 3.37 to 2.75 Å, Se–Sn from 3.37 to 2.80 Å, Se–Sn from 3.37 to 2.89 Å and Se–Sn from 3.37 to 2.93 Å. Of the host's atoms, these have drawn apart: Se–Sn from 2.82 to 3.38 Å and Se–Sn from 2.82 to 4.15 Å. The sheet bends by 0.2 Å across the cell.", "Bader_charges_e": ["Sn +0.55", "Sn +0.45"], "one_electron_levels_in_the_gap_eV": {"HSE06": ["0.00: filled, 66% on Sn, 34% on Se", "1.47: empty, 73% on Sn, 27% on Se"], "r²SCAN+rVV10 with spin–orbit coupling": ["1.19 (×2): empty"]}, "charge_correction_eV": 1.62, "nearest_atoms": ["Sn -0.55 -1.08 0.02", "Sn 1.22 1.34 -0.69", "Se 2.82 -0.17 0.96", "Se -2.70 -2.43 -1.16", "Se -0.28 3.11 0.75", "Se 1.18 -2.88 -1.10", "Sn 3.29 3.48 -1.63", "Sn -1.21 3.73 -1.74", "Sn -2.89 -3.10 1.48", "Sn 1.23 -3.37 1.59", "Sn 3.32 -1.14 -1.55", "Sn -3.35 1.79 1.32", "Se 3.39 3.93 1.03", "Se -3.19 1.82 -1.35", "Sn 5.19 1.36 1.33", "Sn -5.02 -0.83 -1.41", "Se 5.33 1.64 -1.36"], "next_states_found": [{"higher_by_eV": {"HSE06": 0.46}, "net_spin_μB": 0, "structure": "One Sn lies 0.74 Å inwards and 1.22 Å sideways from a site of Sn, with 1 Se at 2.67 Å and 2 Sn at 2.86 and 3.04 Å. A site of Se is empty, and around it Sn–Sn is 4.80 Å, against 4.20 Å in the perfect sheet. A site of Se is empty, and around it Sn–Sn is 3.95 Å, against 4.20 Å in the perfect sheet. Of the host's atoms, these have drawn together: Se–Sn from 3.37 to 2.83 Å and Se–Sn from 3.37 to 2.85 Å. The sheet bends by 0.3 Å across the cell."}]}, {"charge": 1, "method": "HSE06", "net_spin_μB": 1, "structure": "One Sn lies 0.44 Å inwards and 1.31 Å sideways from a site of Se, with 1 Se at 2.77 Å and 2 Sn at 2.99 Å. From it, that site's other neighbours are 1 Sn at 3.64 Å. One Sn lies 0.75 Å inwards and 1.03 Å sideways from a site of Sn, with 2 Se at 2.68 and 2.77 Å and 1 Sn at 2.98 Å. A site of Sn is empty. A site of Se is empty. Of the host's atoms, these have drawn together: Se–Sn from 3.37 to 2.87 Å and Se–Sn from 3.37 to 2.89 Å. The sheet bends by 0.3 Å across the cell.", "largest_moments_μB": ["Sn 0.42", "Sn 0.21", "Sn 0.13"], "Bader_charges_e": ["Sn +0.13", "Sn +0.62"], "one_electron_levels_in_the_gap_eV": {"HSE06": ["0.25: up, filled, 76% on Sn, 24% on Se", "0.11: down, filled, 73% on Sn, 27% on Se", "1.15: down, empty, 80% on Sn, 20% on Se"], "r²SCAN+rVV10 with spin–orbit coupling": ["0.03: filled", "0.21: filled", "0.82: empty"]}, "charge_correction_eV": 0.39, "nearest_atoms": ["Sn 0.06 -1.31 0.70", "Sn -0.27 1.34 -0.62", "Se 2.75 -1.94 0.86", "Se -2.75 0.20 -1.05", "Se -0.93 2.56 1.68", "Sn -0.84 -2.68 -1.80", "Sn -3.21 0.03 1.57", "Sn 3.31 2.42 -1.45", "Se 3.10 2.41 1.21", "Sn -3.00 -4.72 1.36", "Se -3.05 4.65 -1.06", "Sn 1.06 -4.71 1.06", "Se 1.06 4.76 -1.08", "Sn 3.10 -2.54 -1.73", "Se -3.00 -4.26 -1.28", "Sn 5.01 -0.12 1.22", "Sn -4.98 2.09 -1.27", "Sn 1.11 4.43 1.61", "Se 5.21 0.33 -1.41", "Se -5.15 -1.96 1.29", "Se 1.13 -4.60 -1.63"], "next_states_found": [{"higher_by_eV": {"HSE06": 0.08}, "net_spin_μB": 1, "structure": "One Sn lies 0.77 Å inwards and 0.14 Å sideways from a site of Se, with 1 Se at 2.72 Å and 4 Sn at 3.06, 3.09 and 3.33 (×2) Å. One Sn lies 0.81 Å inwards and 0.50 Å sideways from a site of Se, with 2 Se at 2.75 Å and 2 Sn at 3.06 and 3.15 Å. From it, that site's other neighbours are 1 Sn at 3.57 Å. One Se lies 0.28 Å inwards and 1.13 Å sideways from a site of Se, with 3 Sn at 2.73, 2.76 and 2.80 Å. From it, that site's other neighbours are 1 Sn at 4.24 Å. A site of Sn is empty, and around it Se–Se is 4.03 Å, against 4.20 Å in the perfect sheet. A site of Sn is empty. Of the host's atoms, these have drawn together: Se–Sn from 3.37 to 2.74 Å, Se–Sn from 3.37 to 2.81 Å, Se–Sn from 3.37 to 2.88 Å and Se–Sn from 3.37 to 2.93 Å. Of the host's atoms, these have drawn apart: Se–Sn from 2.82 to 3.31 Å and Se–Sn from 2.82 to 3.49 Å. The sheet bends by 0.2 Å across the cell."}, {"higher_by_eV": {"HSE06": 0.21}, "net_spin_μB": 1, "structure": "One Sn lies 1.10 Å inwards and 0.30 Å sideways from a site of Sn, with 1 Se at 2.75 Å and 1 Sn at 3.00 Å. From it, that site's other neighbours are 1 Se at 3.39 Å. One Sn lies 0.91 Å inwards and 0.46 Å sideways from a site of Se, with 2 Se at 2.75 and 2.79 Å and 3 Sn at 3.00, 3.03 and 3.30 Å. From it, that site's other neighbours are 1 Sn at 3.66 Å. One Se lies 0.28 Å inwards and 1.10 Å sideways from a site of Se, with 3 Sn at 2.75 (×2) and 2.81 Å. From it, that site's other neighbours are 1 Sn at 4.10 Å. A site of Sn is empty. A site of Se is empty. Of the host's atoms, these have drawn together: Se–Sn from 3.37 to 2.76 Å, Se–Sn from 3.37 to 2.80 Å, Se–Sn from 3.37 to 2.89 Å, Se–Sn from 3.37 to 2.92 Å and Se–Sn from 3.37 to 2.96 Å. Of the host's atoms, these have drawn apart: Se–Sn from 2.82 to 3.42 Å and Se–Sn from 2.82 to 3.51 Å. The sheet bends by 0.2 Å across the cell."}]}, {"charge": 0, "method": "HSE06", "net_spin_μB": 0, "structure": "One Sn lies 0.65 Å inwards and 0.21 Å sideways from a site of Se, with 1 Se at 2.75 Å and 4 Sn at 2.99, 3.05 (×2) and 3.26 Å. One Sn lies 0.88 Å inwards and 0.53 Å sideways from a site of Se, with 2 Se at 2.75 and 2.77 Å and 2 Sn at 3.06 and 3.14 Å. From it, that site's other neighbours are 1 Sn at 3.59 Å. One Se lies 0.25 Å inwards and 1.06 Å sideways from a site of Se, with 3 Sn at 2.73, 2.77 and 2.79 Å. From it, that site's other neighbours are 1 Sn at 4.13 Å. A site of Sn is empty, and around it Se–Se is 4.09 Å, against 4.20 Å in the perfect sheet. A site of Sn is empty. Of the host's atoms, these have drawn together: Se–Sn from 3.37 to 2.75 Å, Se–Sn from 3.37 to 2.82 Å, Se–Sn from 3.37 to 2.84 Å, Se–Sn from 3.37 to 2.90 Å (×2) and Se–Sn from 3.37 to 2.97 Å. Of the host's atoms, these have drawn apart: Se–Sn from 2.82 to 3.44 Å and Se–Sn from 2.82 to 3.49 Å.", "Bader_charges_e": ["Sn +0.16", "Sn +0.42", "Se -0.88"], "one_electron_levels_in_the_gap_eV": {"HSE06": ["0.21: filled, 69% on Sn, 31% on Se"], "r²SCAN+rVV10 with spin–orbit coupling": ["0.20 (×2): filled"]}, "nearest_atoms": ["Sn -1.07 -1.52 0.60", "Sn 1.12 0.37 -0.41", "Se -0.27 2.34 0.95", "Se -2.67 -3.10 -0.98", "Se 2.93 -1.09 1.06", "Sn 3.13 2.51 -1.52", "Sn 1.16 4.71 1.35", "Sn -1.20 2.86 -1.56", "Sn -3.02 0.56 1.48", "Sn 0.90 -3.70 1.43", "Sn -3.27 5.13 1.49", "Se 1.34 -3.88 -1.22", "Sn -3.02 -3.94 1.59", "Sn 3.31 -2.00 -1.51", "Se 3.37 3.13 1.10", "Se -2.76 5.09 -1.15", "Se -3.23 1.05 -1.19", "Se 1.21 5.37 -1.27", "Sn -5.01 -1.61 -1.37", "Sn 5.24 0.52 1.37", "Se 5.32 0.86 -1.31"], "next_states_found": [{"higher_by_eV": {"HSE06": 0.09}, "net_spin_μB": 0, "structure": "One Sn lies 1.03 Å inwards and 1.30 Å sideways from a site of Se, with 1 Se at 2.87 Å and 3 Sn at 2.94, 2.97 and 3.01 Å. A site of Sn is empty. A site of Se is empty, and around it Sn–Sn is 4.00 Å, against 4.20 Å in the perfect sheet. Of the host's atoms, these have drawn together: Se–Sn from 3.37 to 2.85 Å. The sheet bends by 0.4 Å across the cell."}]}, {"charge": -1, "method": "HSE06", "net_spin_μB": 1, "structure": "One Sn lies 0.61 Å inwards and 0.24 Å sideways from a site of Se, with 1 Se at 2.77 Å and 4 Sn at 2.99 (×2), 3.04 and 3.26 Å. One Sn lies 0.77 Å inwards and 0.82 Å sideways from a site of Se, with 1 Se at 2.74 Å and 3 Sn at 2.98, 3.11 and 3.13 Å. From it, that site's other neighbours are 1 Sn at 3.72 Å. A site of Sn is empty, and around it Se–Se is 4.09 Å, against 4.20 Å in the perfect sheet. A site of Sn is empty. Of the host's atoms, these have drawn together: Se–Sn from 3.37 to 2.81 Å, Se–Sn from 3.37 to 2.88 Å, Se–Sn from 3.37 to 2.89 Å and Se–Sn from 3.37 to 2.93 Å. Of the host's atoms, these have drawn apart: Se–Sn from 2.82 to 3.29 Å and Se–Sn from 2.82 to 3.45 Å. The sheet bends by 0.2 Å across the cell.", "largest_moments_μB": ["Sn 0.46", "Sn 0.15", "Se 0.08"], "Bader_charges_e": ["Sn +0.12", "Sn +0.12"], "one_electron_levels_in_the_gap_eV": {"HSE06": ["0.17: up, filled, 65% on Sn, 35% on Se", "0.43: up, filled, 68% on Sn, 32% on Se", "0.21: down, filled, 67% on Sn, 33% on Se", "1.24: down, empty, 72% on Sn, 28% on Se"], "r²SCAN+rVV10 with spin–orbit coupling": ["0.15: filled", "0.19: filled", "0.37: filled", "0.93: empty", "1.26: empty"]}, "charge_correction_eV": 0.44, "nearest_atoms": ["Sn -1.11 -0.91 0.71", "Sn 1.07 0.76 -0.44", "Se -2.75 -2.44 -0.92", "Sn 2.86 3.15 -1.34", "Se 2.94 -0.62 1.02", "Sn -3.06 1.17 1.61", "Sn 0.84 -3.12 1.41", "Sn -1.19 3.63 -1.13", "Sn 3.10 -1.31 -1.61", "Se 1.23 -3.30 -1.26", "Sn -3.11 -3.31 1.62", "Se 3.11 3.78 1.26", "Se -0.98 3.85 1.51", "Se -3.15 1.71 -1.04", "Sn -5.07 -0.90 -1.28", "Sn 5.11 1.15 1.36", "Se 5.14 1.56 -1.29"], "next_states_found": [{"higher_by_eV": {"HSE06": 0.36}, "net_spin_μB": 1, "structure": "One Sn lies 0.81 Å inwards and 0.24 Å sideways from a site of Se, with 1 Se at 2.75 Å and 4 Sn at 2.96, 3.01, 3.13 and 3.25 Å. One Sn lies 0.58 Å inwards and 0.49 Å sideways from a site of Se, with 2 Se at 2.77 Å and 2 Sn at 3.09 and 3.25 Å. From it, that site's other neighbours are 1 Sn at 3.51 Å. One Se lies 0.40 Å inwards and 1.17 Å sideways from a site of Se, with 3 Sn at 2.70 and 2.78 (×2) Å. From it, that site's other neighbours are 1 Sn at 4.22 Å. A site of Sn is empty, and around it Se–Se is 4.16 Å, against 4.20 Å in the perfect sheet. A site of Sn is empty. Of the host's atoms, these have drawn together: Se–Sn from 3.37 to 2.78 Å, Se–Sn from 3.37 to 2.81 Å, Se–Sn from 3.37 to 2.82 Å, Se–Sn from 3.37 to 2.89 Å and Se–Sn from 3.37 to 2.90 Å, among others. Of the host's atoms, these have drawn apart: Se–Sn from 2.82 to 3.36 Å, Se–Sn from 2.82 to 3.46 Å and Se–Sn from 2.82 to 3.54 Å. The sheet bends by 0.2 Å across the cell."}]}, {"charge": -2, "method": "HSE06", "net_spin_μB": 0, "structure": "One Sn lies 0.62 Å inwards and 0.22 Å sideways from a site of Se, with 4 Sn at 2.80, 2.96, 3.01 and 3.23 Å. A site of Sn is empty, and around it Se–Se is 4.44 Å, against 4.20 Å in the perfect sheet. A site of Se is empty, and around it Sn–Sn is 3.02, 3.97 and 4.56 Å, against 4.20 Å in the perfect sheet. Of the host's atoms, these have drawn together: Se–Sn from 3.37 to 2.81 Å, Se–Sn from 3.37 to 2.86 Å, Se–Sn from 3.37 to 2.93 Å and Sn–Sn from 4.20 to 3.02 Å. Of the host's atoms, these have drawn apart: Se–Sn from 2.82 to 3.27 Å and Se–Sn from 2.82 to 3.42 Å. The sheet bends by 0.2 Å across the cell.", "Bader_charges_e": ["Sn -0.17"], "one_electron_levels_in_the_gap_eV": {"HSE06": ["0.05: filled, 58% on Sn, 42% on Se", "0.25: filled, 66% on Sn, 34% on Se", "0.33: filled, 71% on Sn, 29% on Se"], "r²SCAN+rVV10 with spin–orbit coupling": ["0.05 (×2): filled", "0.21 (×2): filled", "0.31 (×2): filled"]}, "charge_correction_eV": 1.78, "nearest_atoms": ["Sn -0.60 -0.74 0.63", "Sn 2.85 2.89 -0.68", "Sn 1.51 0.99 1.25", "Sn -2.74 1.20 1.26", "Se -2.90 -2.91 -1.30", "Sn 1.06 -3.08 1.52", "Sn -0.95 3.76 -1.40", "Sn -2.74 -3.04 1.35", "Se 1.53 -3.14 -1.12", "Sn 3.37 -1.05 -1.07", "Se -2.91 1.83 -1.36", "Se -0.65 3.83 1.25", "Se 5.33 1.67 -0.92", "Sn -4.91 -1.04 -1.51"]}], "lowest_neutral_shapes_of_the_search": [{"method": "r²SCAN+rVV10, roughly, in the small cell", "above_the_lowest_eV": 0.0, "net_spin_μB": 0, "structure": "One Sn lies 0.61 Å inwards and 0.22 Å sideways from a site of Se, with 1 Se at 2.75 Å and 4 Sn at 3.01, 3.03, 3.10 and 3.28 Å. One Sn lies 0.87 Å inwards and 0.48 Å sideways from a site of Se, with 2 Se at 2.73 and 2.75 Å and 3 Sn at 3.10 (×2) and 3.32 Å. From it, that site's other neighbours are 1 Sn at 3.45 Å. One Se lies 0.19 Å inwards and 1.08 Å sideways from a site of Se, with 3 Sn at 2.74 (×2) and 2.80 Å. From it, that site's other neighbours are 1 Sn at 3.91 Å. A site of Sn is empty, and around it Se–Se is 4.20 Å, against 4.17 Å in the perfect sheet. A site of Sn is empty. Of the host's atoms, these have drawn together: Se–Sn from 3.36 to 2.70 Å, Se–Sn from 3.36 to 2.74 Å and Se–Sn from 3.36 to 2.75 Å. Of the host's atoms, these have drawn apart: Se–Sn from 2.81 to 3.51 Å and Se–Sn from 2.81 to 3.73 Å."}, {"method": "r²SCAN+rVV10, roughly, in the small cell", "above_the_lowest_eV": 0.63, "net_spin_μB": 0, "structure": "One Sn lies 0.90 Å inwards and 1.03 Å sideways from a site of Se, with 1 Se at 2.77 Å and 3 Sn at 2.92 (×2) and 3.00 Å. One Sn lies 0.59 Å inwards and 0.99 Å sideways from a site of Sn, with 2 Se at 2.75 and 2.79 Å and 1 Sn at 2.92 Å. A site of Sn is empty. A site of Se is empty. Of the host's atoms, these have drawn together: Se–Sn from 3.36 to 2.85 Å, Se–Sn from 3.36 to 2.90 Å and Se–Sn from 3.36 to 2.91 Å. Of the host's atoms, these have drawn apart: Se–Sn from 2.81 to 3.73 Å. The sheet bends by 0.3 Å across the cell."}, {"method": "r²SCAN+rVV10, roughly, in the small cell", "above_the_lowest_eV": 0.66, "net_spin_μB": 0, "structure": "One Sn lies 0.87 Å inwards and 1.15 Å sideways from a site of Se, with 1 Se at 2.86 Å and 3 Sn at 2.91, 2.94 and 3.04 Å. One Sn lies 0.59 Å inwards and 0.98 Å sideways from a site of Sn, with 2 Se at 2.75 and 2.78 Å and 1 Sn at 2.91 Å. A site of Sn is empty. A site of Se is empty. Of the host's atoms, these have drawn together: Se–Sn from 3.36 to 2.87 Å. The sheet bends by 0.3 Å across the cell."}, {"method": "r²SCAN+rVV10, roughly, in the small cell", "above_the_lowest_eV": 0.82, "net_spin_μB": 0, "structure": "One Sn lies 1.23 Å inwards and 0.25 Å sideways from a site of Sn, with 2 Se at 2.73 and 2.92 Å and 1 Sn at 3.06 Å. One Sn lies 0.42 Å inwards and 0.34 Å sideways from a site of Se, with 1 Se at 2.83 Å and 4 Sn at 2.92, 3.01, 3.06 and 3.11 Å. A site of Sn is empty. A site of Se is empty. Of the host's atoms, these have drawn together: Se–Sn from 3.36 to 2.86 Å. The sheet bends by 0.2 Å across the cell."}], "run_times": ["r²SCAN+rVV10 single point in our DFT code (48 atoms): 23 s on 4 vCPUs (AMD EPYC).", "r²SCAN+rVV10 rough relaxations of the search, up to eight in turn, in our DFT code, 16 runs (46 atoms): 84 to 4,237 s each on 4 vCPUs (AMD EPYC, Intel Xeon).", "relaxations with a learned potential, and not DFT (46 atoms): 15 s on one shared H100.", "relaxations with the learned potential PET-MAD, and not DFT (46 atoms): 88 s on 16 vCPUs (Intel Xeon).", "r²SCAN+rVV10 single point in our DFT code, 7 runs (98 to 100 atoms): 43 to 297 s each on 16 vCPUs (AMD EPYC, Intel Xeon).", "r²SCAN+rVV10 relaxation in our DFT code, 8 runs (98 atoms): 103 to 1,019 s each on 16 vCPUs (AMD EPYC, AMD EPYC 9755, Intel Xeon).", "HSE06 single point in our DFT code (100 atoms): 12 s on one H200.", "HSE06 relaxation in our DFT code, 15 runs (98 atoms): 14 to 57 s each on one H100.", "HSE06 relaxation in our DFT code, 4 runs (98 atoms): 470 to 1,087 s each on 16 vCPUs (AMD EPYC, AMD EPYC 9755, Intel Xeon).", "HSE06 search for a lower electronic state in our DFT code, 7 runs (98 atoms): 31 to 53 s each on one H100.", "r²SCAN+rVV10 search for a lower electronic state in our DFT code, 6 runs (98 atoms): 120 to 650 s each on 16 vCPUs (AMD EPYC, Intel Xeon).", "screened hybrid single point in our DFT code (100 atoms): 36 s on one H200.", "screened hybrid single point with a search for a lower electronic state in our DFT code, 5 runs (98 atoms): 47 to 111 s each on one H100.", "rev-vdW-DF2 single point in our DFT code (100 atoms): 33 s on 16 vCPUs (AMD EPYC).", "rev-vdW-DF2 relaxation with a search for a lower electronic state in our DFT code, 5 runs (98 atoms): 81 to 818 s each on 16 vCPUs (AMD EPYC, Intel Xeon).", "r²SCAN+rVV10 spin–orbit single point in our DFT code (100 atoms): 15 s on one H200.", "r²SCAN+rVV10 spin–orbit single point with a search for a lower electronic state in our DFT code, 5 runs (98 atoms): 12 to 39 s each on one H100."]}